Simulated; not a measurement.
{"formula": "Ti4MoTe4", "space_group": "I4/m", "property": "magnetic ground state among collinear orders", "method": {"name": "r²SCAN", "program": "dft", "known_error": "On metals with no moment on V to Ni or in an f shell in our tests, it told rightly whether a magnet has a net moment or is an antiferromagnet in 4 of 7, gave moments to 7 of 18 that have no magnetic order, and made weak magnets' moments several times too large. Its competing phases and elements may have used any of our builds. Put on one zero, their energies agreed within 0.13 meV per atom in nine of ten, but about one magnetic run in fifty ended in another state."}, "notes": ["The moments are spins alone, and a site's is that within a sphere whose radius is about 0.4 of its atom's shortest bond.", "The values with spin–orbit coupling rest on a further run, with no atom moved and the spins started along c. All the others leave it out."], "caution": "Some of these results are doubtful; see the notes after them.", "structure": {"cell": {"a": 10.106, "c": 4.054}, "sites": [["Ti", "8h", 0.3311, 0.4018, 0], ["Mo", "2a", 0, 0, 0], ["Te", "8h", 0.0697, 0.2748, 0]], "relaxed_in": "r²SCAN", "starting_structure": "a calculated one, made by putting other elements into a structure from the Materials Project or the Crystallography Open Database and relaxing it with the learned potential PET-OMat"}, "values": {"magnetic_order": "antiferromagnetic", "kind_of_order_is_decided_in_this_method": true, "net_moment_μB_per_formula_unit": 0.0, "site_moments_μB": {"Ti": [0.83, -0.83]}, "with_spin_orbit": {"sizes_of_spin_moments_μB": {"Ti": 0.83}}, "without_it_on_the_same_k_points": {"sizes_of_spin_moments_μB": {"Ti": 0.83}}, "list_of_orders": [{"order": "the ground state's order (spins opposed in none of the Ti–Ti pairs at 2.79 Å, half at 4.03 Å, all at 4.05 Å and half at 5.34 Å)", "energy_meV_per_magnetic_atom": -65}, {"order": "spins opposed in none of the Ti–Ti pairs at 2.79 Å, all of the Mo–Ti pairs at 2.83 Å, all of the Ti–Ti pairs at 4.03 Å, none at 4.05 Å, none of the Mo–Ti pairs at 5.26 Å and all of the Ti–Ti pairs at 5.34 Å (0.4 μB on Mo)", "energy_meV_per_magnetic_atom": -13.7}, {"order": "Mo opposed to Ti (spins opposed in none of the Ti–Ti pairs at 2.79 Å, all of the Mo–Ti pairs at 2.83 Å, none of the Ti–Ti pairs at 4.03 Å, none at 4.05 Å, all of the Mo–Ti pairs at 5.26 Å and none of the Ti–Ti pairs at 5.34 Å) (0.3 μB on Mo)", "energy_meV_per_magnetic_atom": 0}]}, "ground_state": {"method": "r²SCAN", "program": "dft", "energy_above_hull_meV_per_atom": 0}, "notes_on_the_results": {"notes": ["By their coarse meshes of k-points, the list's energies can be several meV off.", "Spins are parallel out to 3.95 Å, and opposed in half of the Ti–Ti pairs at 4.03 Å and in all at 4.05 Å. Only some starts reach its moments, and DFT often gives such a metal moments that the real one lacks, so this one's may not be real.", "This is the lowest state found from 23 collinear starts. The list's distances and energies, per Ti, are from rougher runs with fewer k-points, on one structure close to the final one. With the two compared states relaxed and with the full k-points, this state lies 52 meV per Ti below the state without moments. The list leaves out further states, from +18.4 up."]}}